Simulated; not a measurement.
{"formula": "HoRh3B2", "space_group": "P6/mmm", "property": "relaxed structure and formation energy", "method": {"name": "r²SCAN", "program": "our DFT code", "known_error": "On compounds of trivalent lanthanides with 4f in the core in our tests, it missed measured volumes by 1.5% and five formation enthalpies by 0.1 eV per atom on average. Its competing phases and elements may have used one too. Put on one zero, their energies agreed within 0.13 meV per atom in nine of ten, but about one magnetic run in fifty ended in another state."}, "notes": ["A learned potential took the relaxation's first steps, and DFT finished it. No distortion of lower symmetry was looked for, except any that an order of spins or orbitals brings, so the crystal may be unstable against one.", "The hull is built from a list of measured and predicted phases of these elements, in the same method. Most of those were relaxed by a learned potential and then loosely by DFT, which in a few left the potential's cell as it was.", "The states at the Fermi level are averaged over about 0.1 eV.", "The formation energy is relative to hcp Ho (taken without spin, though weak 5d moments would lower it by about 20 meV per atom), fcc Rh and α-rhombohedral B.", "Our list of phases has no other structure of this formula, so none was compared.", "Ho is calculated as trivalent, with its 4f electrons held in the core, so their moment and levels are left out. Its PAW file is pslibrary's, regenerated with an added f projector that was set by agreement with VASP.", "Holding 4f in the core leaves false steps in formation energy from one lanthanide to the next. The energy above the hull mostly cancels these steps. A frozen 4f shell overstates the lanthanides' contraction. In our r²SCAN tests against measured cells, insulators' volumes were typically 2% too large with Pr or Nd and 1 to 2% too small with Dy to Tm, against 0.5% too large with Y, La or Lu."], "values": {"formation_energy_eV_per_atom": -0.792, "energy_above_hull_meV_per_atom": 0, "band_gap_eV": 0.0, "states_at_fermi_level_per_eV_per_atom": 0.35, "unenhanced_sommerfeld_coefficient_mJ_per_K2_per_mol_of_atoms": 0.83, "density_g_per_cm3": 10.56, "volume_Å3_per_atom": 12.98, "magnetic_order_without_4f_moments": "none", "dimensions_of_bonding": 3, "is_polar": false, "nearest_neighbours_Å": {"Rh–B": 2.2, "Ho–B": 3.1}, "neighbours": {"Ho": "6 B at 3.10 Å, 12 Rh at 3.11 Å and 2 Ho at 3.11 Å", "Rh": "4 B at 2.20 Å, 6 Rh (4 at 2.69 and 2 at 3.11 Å) and 4 Ho at 3.11 Å", "B": "6 Rh at 2.20 Å and 3 Ho at 3.10 Å"}, "lowest_mixture_of_other_formulas": [{"formula": "Ho2Rh5B4", "space_group": "Fmmm", "share_of_atoms": 0.55, "formation_energy_eV_per_atom": -0.803, "structure_is_by_analogy": true}, {"formula": "Ho2Rh9B6", "space_group": "P6/mmm", "share_of_atoms": 0.283, "formation_energy_eV_per_atom": -0.708, "structure_is_from": "the Materials Project"}, {"formula": "HoRh3B", "space_group": "Pm-3m", "share_of_atoms": 0.167, "formation_energy_eV_per_atom": -0.876, "structure_is_from": "the Materials Project"}], "energy_above_that_mixture_meV_per_atom": -4}, "structure": {"cell": {"a": 5.378, "c": 3.11}, "sites": [["Ho", "1a", 0, 0, 0], ["Rh", "3g", 0.5, 0, 0.5], ["B", "2c", "1/3", "2/3", 0]], "relaxed_in": "r²SCAN", "before_relaxation": {"source": "a calculated one from the Materials Project", "space_group": "P6/mmm", "cell": {"a": 5.358, "c": 3.144}, "sites": [["Ho", "1a", 0, 0, 0], ["Rh", "3g", 0.5, 0, 0.5], ["B", "2c", "1/3", "2/3", 0]]}}, "notes_on_the_results": {"notes": ["The relaxed crystal is itself among the listed phases, one from the Materials Project, and the Materials Project or the COD lists a sample in its space group.", "No lower state came from starting with parallel spins."]}, "run_times": {"relaxation_and_ground_state": ["The learned potential PET-OMat, first guess at the structure, which DFT may not use (6 atoms): 8 s on 4 vCPUs (Intel Xeon).", "Our DFT code, r²SCAN single point, 5 runs (6 atoms): from 6 s (200 k-points, spin-polarised) to 12 s (1,296 k-points) on 4 vCPUs (AMD EPYC), summing to 48 s.", "Our DFT code, r²SCAN relaxation, 2 runs (6 atoms): 9 s (588 k-points, 5 steps) and 17 s (1,296 k-points, 4 steps) on 4 vCPUs (AMD EPYC).", "Our DFT code, r²SCAN single point with band energies (6 atoms, 832 k-points, bands at 223 k-points): 15 s on 4 vCPUs (AMD EPYC).", "Together these used 6.5 vCPU-minutes."]}}